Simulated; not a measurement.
{"formula": "C14H16N6O2", "space_group": "Cc", "property": "refractive index and optical absorption", "method": {"name": "r²SCAN+rVV10 by independent particles, moved to HSE06's gap, without excitons, local fields, phonons or spin–orbit coupling", "program": "dft", "known_error": "In our tests on three crystals of molecules or rare-gas atoms the refractive index was 6 to 9% too high, partly because their relaxed cells are denser than the measured ones."}, "notes": ["Local fields, which are strong in a molecule or a molecular ion, would lower the index most along its bonds, and can halve the birefringence, though they hardly changed a carbonate's.", "The onsets rest on HSE06's gap, which is too narrow in such crystals, and leave out excitons, which lower a real edge and so take back much of that error, or reverse it. In our two tests, that gap lay 0.3 and 0.4 eV above the measured edge of absorption.", "The remaining notes are on the crystal's structure and ground state.", "In a crystal of molecules, the gap in r²SCAN+rVV10 was typically 35 to 45% narrower than by G₀W₀ in our tests."], "values": {"refractive_index_at_long_wavelengths": 1.78, "electronic_permittivity": 3.15, "refractive_index_at_589_nm": 1.84, "refractive_index_at_589_nm_by_polarisation": {"at 19° from c": 1.76, "along b": 1.77, "at 36° from a": 1.99}, "birefringence_at_long_wavelengths": 0.175, "birefringence_at_589_nm": 0.231, "abbe_number": 14, "onset_of_direct_absorption_at_1_per_μm_eV": 3.58, "onset_above_band_gap_eV": 0.01, "onset_of_direct_absorption_at_10_per_μm_eV": 3.65, "direct_absorption_at_589_nm_per_μm": 0, "efficiency_of_an_ideal_solar_cell_0.5_μm_thick_by_direct_absorption_percent": 0.9}, "structure": {"cell": {"a": 24.484, "b": 7.435, "c": 8.117, "beta": 106.93}, "sites": [["C", "4a", 0, 0.0245, 0], ["C", "4a", 0.0283, 0.3751, 0.4935], ["C", "4a", 0.0513, 0.0508, 0.4638], ["C", "4a", 0.0963, 0.0315, 0.9232], ["C", "4a", 0.1321, 0.1082, 0.3994], ["C", "4a", 0.1868, 0.0997, 0.3554], ["C", "4a", 0.223, 0.3546, 0.9754], ["C", "4a", 0.2291, 0.3369, 0.8114], ["C", "4a", 0.2808, 0.2728, 0.7967], ["C", "4a", 0.3131, 0.247, 0.1043], ["C", "4a", 0.3234, 0.2271, 0.9443], ["C", "4a", 0.3513, 0.2652, 0.4339], ["C", "4a", 0.3565, 0.1961, 0.2666], ["C", "4a", 0.4724, 0.0978, 0.862], ["H", "4a", 0.0097, 0.1546, 0.0633], ["H", "4a", 0.1064, 0.4363, 0.3058], ["H", "4a", 0.1022, 0.1742, 0.9117], ["H", "4a", 0.1824, 0.0179, 0.2408], ["H", "4a", 0.1835, 0.4051, 0.9932], ["H", "4a", 0.201, 0.2336, 0.3314], ["H", "4a", 0.1941, 0.3715, 0.6996], ["H", "4a", 0.2202, 0.038, 0.46], ["H", "4a", 0.2879, 0.26, 0.6716], ["H", "4a", 0.3092, 0.3239, 0.4136], ["H", "4a", 0.3591, 0.1581, 0.5301], ["H", "4a", 0.3645, 0.1784, 0.9385], ["H", "4a", 0.3833, 0.3692, 0.486], ["H", "4a", 0.4461, 0.1002, 0.5058], ["H", "4a", 0.4654, 0.459, 0.3802], ["H", "4a", 0.4845, 0.4364, 0.0843], ["O", "4a", 0.099, 0.4575, 0.7208], ["O", "4a", 0.459, 0.1951, 0.7344], ["N", "4a", 0.0469, 0.4923, 0.6132], ["N", "4a", 0.0616, 0.2303, 0.4651], ["N", "4a", 0.1109, 0.2673, 0.4253], ["N", "4a", 0.2637, 0.3121, 0.1191], ["N", "4a", 0.3958, 0.0897, 0.2469], ["N", "4a", 0.4392, 0.0408, 0.387]], "relaxed_in": "r²SCAN+rVV10", "starting_structure": "a measured one from the Crystallography Open Database"}, "ground_state": {"method": "r²SCAN+rVV10", "program": "dft", "energy_above_hull_meV_per_atom": 278, "magnetic_order": "none"}, "notes_on_the_results": {"notes": ["Every transition is moved up by 0.86 eV, which makes the least direct gap 3.57 eV, as in HSE06. That is also its band gap.", "The transition across r²SCAN+rVV10's least direct gap, at Γ, is weak: its Kane energy 2|p|²/m is 0.10 eV, as a mean over polarisations. The first transition at that point whose mean Kane energy is 1 eV or more lies 0.10 eV higher. But absorption is strong just above that gap, so the transition across the least direct gap doesn't describe the edge.", "Some polarisation reaches 1 per μm at 3.57 eV, and at 3.75 eV all of them do, a spread of 0.17 eV. The first polarisation lies along b and the last at 19° from c, 90° apart.", "Up to 11 eV, the mean ε₂, smoothed by 0.1 eV, has peaks of 4.0 at 3.7 eV, 2.4 at 4.6 eV, 2.2 at 5.1 eV and 3.2 at 6.4 eV."]}, "run_times": {"this_property": ["HSE06 single point with band energies (76 atoms, 15 k-points, bands at 5 k-points): 59 s on 32 vCPUs (Intel Xeon).", "r²SCAN+rVV10 single point with independent-particle optics (76 atoms, 24 k-points, 12-point k-mesh for the optics, 290 bands, k·p interpolation between the k-points): 88 s on 16 vCPUs (Intel Xeon).", "r²SCAN+rVV10 single point with independent-particle optics (76 atoms, 24 k-points, 1 k-point for the optics, 104 empty bands): 2.1 min on 16 vCPUs (Intel Xeon).", "Together these used 88 vCPU-minutes."]}}